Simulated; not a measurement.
{"material": "amorphous SiO₂/largely crystalline HfO₂ with an oxide layer of 75% La and 25% Sm", "family": "dipole layers between amorphous silica and largely crystalline hafnia", "design": {"dopant": "La", "codopant": "Sm", "share": 25}, "added_cations_1e14_per_cm2": {"La": 5.44, "Sm": 1.81}, "method": "Learned potentials made this structure. NEP89 quenched the two films, and PET-MAD relaxed them, and then, with every mass set to 25 u, melted the middle of the stack at 5000 K, held it at 3200 K for 4.5 ps, cooled it to 1400 K in 9 ps and then to 100 K, and relaxed it. r²SCAN in our DFT code at 500 eV (PAW, Γ point, dipole correction) then relaxed it for up to 12 steps, towards 0.12 eV/Å. Atoms tagged 0 stayed where the potentials put them, and those tagged 2 moved as one body. The undoped stacks' and crystalline oxides' values were calculated beforehand in our DFT code, with the same PAW files. A threshold shift is the vacuum step of a blank, which is the same stack with a layer of HfO₂, less this stack's. The learned potential is poor for open 4f shells, so it melted Y in place of Sm, and only the DFT relaxation tells the two apart. There Sm is trivalent, with its 4f electrons held in the core, so their levels are left out of the gap.", "check_against_measurements": "This method missed its check: for six elements, differences between mean shifts were 0.32 V off, where 0.25 was allowed and predicting no change gives 0.44. That supports a large change's direction, and not its size. The other quantities are unchecked. No measured shift was compared for Sm.", "limits": "There is no silicon channel, gate metal or fixed charge, and the layer was put at the interface by hand. The potentials have no explicit long-range electrostatics. PET-MAD's energies favour large dipoles more than r²SCAN's do, so it probably exaggerates differences between layers. The slab's free faces can set its gap. The melt's height is fixed by an assumed volume for each oxide, which the added thickness mostly repeats.", "note": "This is one small glass. Its step scatters from glass to glass by 0.6 to 1.2 V, depending on the layer, so only the mean of many is a prediction. A state's shares are as our DFT code divides it among the atoms, and another division would give other shares.", "caution": "Some of these results are doubtful; see the notes after them.", "zero_of_the_shifts": "The blank only adds HfO₂ to HfO₂, which should shift nothing, yet its vacuum step lies 0.26 ± 0.05 V from that of the stack with no layer, for an unknown cause. So the zero of these shifts is unsure by about that much, and those from the blank were mostly more negative than the measured ones.", "threshold_shift_of_all_cells_V": {"mean": -0.629, "standard_error": 0.072, "cells": 127, "mean_from_the_stack_with_no_layer": -0.373}, "r2SCAN": {"vacuum_step_hafnia_less_silica_eV": -2.087, "slab_gap_eV": 3.255, "highest_filled_state_shares": {"O": 0.95, "Si": 0.03, "Hf": 0.0, "La": 0.01, "Sm": 0.0}, "lowest_empty_state_shares": {"O": 0.4, "Si": 0.0, "Hf": 0.6, "La": 0.0, "Sm": 0.0}, "threshold_shift_V": 1.071, "largest_force_left_eV_per_angstrom": 0.099, "dopants": {"La": {"effective_coordination_number": 5.22, "oxygen_bond_angstrom": 2.393, "share_of_its_oxygens_on_Si": 0.41, "share_of_its_oxygens_on_Hf": 0.55}, "Sm": {"effective_coordination_number": 5.58, "oxygen_bond_angstrom": 2.348, "share_of_its_oxygens_on_Si": 0.18, "share_of_its_oxygens_on_Hf": 0.82}}, "Si_O_Si_bridges": 42, "oxygens_on_one_Si": 12, "O_O_bonds": 0}, "structure_from_the_learned_potentials": {"cell_angstrom": [10.5, 10.5, 30.0], "elements": "O Si O O O Si Si Si Si O O Si O O O O Si O O O O O O Si O Si O O O O O Si O O O O Si O O Si O O Si O Si Si O O O Si Si Si Si O Si Si O Si O O O Si Si O O O O O O O O O O Hf O O O Hf Hf Hf O O O Hf O O O O Hf Hf Hf Hf O Hf Hf O O O O O Hf Hf O O O Hf Hf Hf O O O O O O O Hf O O O O O O O Hf O O Hf Hf Hf O O Hf O O O O Hf O O O O O O Hf O O La O O La La O O La O O La O O Sm Sm O La O", "tags": "10011101111111000001100011010111011110101011100001010001110100000111000122221112212121111111212211222121222122221112111221121212211122112211221211111111111111111111", "positions_angstrom": [[4.766, 9.655, 12.091], [4.524, 10.298, 6.052], [1.972, 4.996, 6.598], [3.453, 0.094, 10.07], [1.507, 4.45, 10.686], [6.345, 2.861, 17.205], [3.104, 3.962, 7.169], [2.052, 6.881, 13.822], [5.81, 8.792, 11.204], [0.82, 8.092, 10.686], [9.854, 5.111, 12.066], [0.72, 8.851, 12.112], [3.534, 1.098, 12.805], [7.445, 2.792, 10.676], [4.598, 0.019, 7.69], [3.506, 0.895, 5.389], [0.924, 6.164, 7.064], [7.426, 4.479, 6.446], [9.435, 8.549, 8.762], [0.92, 3.117, 13.01], [7.322, 9.164, 11.623], [1.912, 10.171, 6.994], [0.801, 6.593, 8.633], [9.848, 1.529, 6.397], [0.791, 7.844, 13.389], [8.562, 6.031, 11.72], [3.828, 8.836, 5.828], [7.938, 0.958, 12.465], [4.62, 3.964, 6.502], [5.247, 1.689, 17.5], [3.722, 5.778, 10.958], [10.313, 7.471, 9.599], [3.237, 8.404, 8.347], [6.004, 2.818, 13.027], [8.024, 6.7, 13.092], [4.908, 5.443, 13.387], [3.382, 10.469, 11.69], [7.57, 10.186, 7.646], [8.436, 3.309, 13.323], [2.565, 8.672, 6.872], [9.791, 9.627, 12.267], [9.697, 3.078, 6.803], [7.416, 2.521, 12.331], [5.656, 7.309, 11.752], [4.388, 6.454, 12.262], [2.15, 1.126, 6.272], [9.974, 0.565, 7.71], [9.91, 5.659, 6.68], [6.497, 2.114, 7.033], [3.103, 4.432, 10.227], [7.138, 0.727, 6.462], [8.504, 10.285, 11.538], [8.919, 4.444, 7.151], [8.658, 4.427, 8.77], [4.135, 9.626, 8.975], [7.347, 4.148, 9.752], [5.471, 8.98, 9.65], [0.813, 4.47, 12.162], [6.092, 4.233, 8.648], [1.944, 9.852, 11.986], [2.488, 2.455, 7.168], [8.942, 10.105, 8.528], [6.124, 3.7, 7.104], [1.508, 7.546, 6.39], [8.492, 1.073, 5.617], [7.33, 5.23, 10.974], [8.772, 0.217, 10.018], [9.1, 6.897, 10.473], [3.309, 4.565, 8.634], [6.03, 0.002, 5.516], [0.724, 1.404, 5.54], [3.79, 3.154, 10.847], [3.568, 2.784, 22.793], [5.318, 3.9, 23.074], [0.072, 5.31, 22.592], [5.312, 5.271, 24.543], [4.197, 8.152, 18.057], [6.985, 10.209, 20.384], [6.977, 2.8, 20.324], [7.071, 1.317, 24.184], [7.069, 0.061, 22.602], [5.662, 1.289, 20.715], [1.817, 0.021, 24.556], [3.605, 4.847, 20.253], [7.066, 8.034, 22.785], [4.911, 6.473, 20.066], [5.407, 8.981, 20.977], [3.476, 2.324, 15.138], [8.599, 0.434, 17.461], [3.466, 1.27, 20.635], [1.68, 5.766, 17.169], [3.652, 0.402, 14.776], [3.557, 5.311, 22.592], [0.251, 10.255, 20.458], [8.822, 3.899, 23.077], [8.815, 5.274, 24.544], [0.558, 7.466, 17.206], [1.8, 9.065, 20.914], [8.824, 0.022, 24.554], [5.319, 0.022, 24.557], [5.316, 9.152, 23.084], [3.703, 8.194, 20.055], [3.565, 0.06, 22.6], [6.663, 6.922, 15.896], [0.071, 2.784, 22.795], [3.562, 6.562, 24.178], [1.819, 3.902, 23.081], [0.485, 5.778, 20.464], [0.07, 0.062, 22.596], [0.065, 8.036, 22.788], [5.322, 2.464, 24.603], [1.811, 7.715, 24.607], [5.432, 4.072, 21.01], [3.405, 5.119, 18.093], [7.194, 6.339, 18.707], [3.57, 1.315, 24.184], [8.554, 9.289, 16.226], [2.284, 6.626, 20.102], [3.351, 7.466, 13.024], [1.821, 2.464, 24.611], [5.316, 7.712, 24.606], [6.733, 9.893, 18.382], [5.242, 9.838, 15.569], [7.064, 6.565, 24.173], [8.111, 1.305, 19.562], [7.061, 5.31, 22.588], [4.819, 10.112, 17.578], [8.817, 9.152, 23.08], [0.071, 1.313, 24.184], [2.069, 9.895, 14.612], [1.765, 4.252, 21.001], [7.438, 5.99, 20.615], [7.073, 2.785, 22.79], [8.812, 7.714, 24.604], [3.744, 10.262, 19.403], [8.421, 4.172, 20.869], [1.814, 9.152, 23.081], [3.564, 8.035, 22.794], [9.183, 6.764, 20.6], [10.133, 10.114, 18.585], [1.815, 5.272, 24.554], [8.82, 2.465, 24.61], [8.799, 9.51, 20.986], [0.064, 6.566, 24.177], [10.127, 1.104, 16.368], [1.773, 5.436, 13.122], [6.974, 4.822, 14.411], [8.983, 4.976, 15.762], [3.555, 2.887, 19.506], [8.896, 6.708, 17.197], [7.136, 8.621, 14.534], [2.305, 6.652, 15.391], [1.47, 3.976, 16.419], [3.663, 3.405, 13.099], [0.227, 5.286, 18.605], [5.606, 4.066, 16.378], [0.962, 9.613, 16.477], [3.046, 0.407, 16.871], [7.655, 2.118, 16.612], [5.358, 6.217, 17.599], [3.218, 2.792, 17.211], [6.665, 3.637, 18.604], [10.128, 3.067, 15.061], [1.489, 1.269, 20.512]]}, "structure_after_r2SCAN": {"cell_angstrom": [10.5, 10.5, 30.0], "elements": "O Si O O O Si Si Si Si O O Si O O O O Si O O O O O O Si O Si O O O O O Si O O O O Si O O Si O O Si O Si Si O O O Si Si Si Si O Si Si O Si O O O Si Si O O O O O O O O O O Hf O O O Hf Hf Hf O O O Hf O O O O Hf Hf Hf Hf O Hf Hf O O O O O Hf Hf O O O Hf Hf Hf O O O O O O O Hf O O O O O O O Hf O O Hf Hf Hf O O Hf O O O O Hf O O O O O O Hf O O La O O La La O O La O O La O O Sm Sm O La O", "tags": "10011101111111000001100011010111011110101011100001010001110100000111000122221112212121111111212211222121222122221112111221121212211122112211221211111111111111111111", "positions_angstrom": [[4.677, 9.514, 12.055], [4.524, 10.298, 6.052], [1.972, 4.996, 6.598], [3.429, 0.075, 10.056], [1.421, 4.486, 10.582], [6.408, 2.607, 17.01], [3.104, 3.962, 7.169], [2.005, 6.82, 13.733], [5.753, 8.683, 11.173], [0.756, 8.044, 10.723], [9.792, 5.004, 12.02], [0.663, 8.855, 12.112], [3.601, 1.022, 12.779], [7.454, 2.714, 10.582], [4.598, 0.019, 7.69], [3.506, 0.895, 5.389], [0.924, 6.164, 7.064], [7.426, 4.479, 6.446], [9.435, 8.549, 8.762], [0.943, 3.026, 12.862], [7.286, 9.024, 11.559], [1.912, 10.171, 6.994], [0.801, 6.593, 8.633], [9.848, 1.529, 6.397], [0.739, 7.828, 13.39], [8.563, 5.977, 11.637], [3.828, 8.836, 5.828], [7.714, 0.819, 12.391], [4.62, 3.964, 6.502], [5.27, 1.473, 17.312], [3.752, 5.537, 11.017], [10.299, 7.452, 9.577], [3.237, 8.404, 8.347], [5.971, 2.847, 12.87], [8.066, 6.684, 13.001], [4.848, 5.422, 13.464], [3.334, 10.42, 11.663], [7.57, 10.186, 7.646], [8.45, 3.104, 13.218], [2.565, 8.672, 6.872], [9.706, 9.597, 12.301], [9.697, 3.078, 6.803], [7.369, 2.421, 12.222], [5.612, 7.186, 11.684], [4.361, 6.348, 12.255], [2.15, 1.126, 6.272], [9.974, 0.565, 7.71], [9.91, 5.659, 6.68], [6.497, 2.114, 7.033], [3.021, 4.311, 10.201], [7.138, 0.727, 6.462], [8.418, 10.193, 11.503], [8.919, 4.444, 7.151], [8.658, 4.427, 8.77], [4.135, 9.626, 8.975], [7.348, 4.107, 9.725], [5.459, 8.941, 9.624], [0.772, 4.406, 12.068], [6.092, 4.233, 8.648], [1.833, 9.914, 11.919], [2.488, 2.455, 7.168], [8.942, 10.105, 8.528], [6.124, 3.7, 7.104], [1.508, 7.546, 6.39], [8.492, 1.073, 5.617], [7.306, 5.151, 10.983], [8.756, 0.187, 10.025], [9.069, 6.813, 10.375], [3.309, 4.565, 8.634], [6.03, 0.002, 5.516], [0.724, 1.404, 5.54], [3.54, 2.961, 10.824], [3.743, 2.545, 22.665], [5.493, 3.661, 22.947], [0.246, 5.072, 22.465], [5.486, 5.032, 24.416], [4.348, 7.912, 17.935], [7.152, 9.987, 20.243], [7.119, 2.594, 20.144], [7.246, 1.078, 24.056], [7.244, -0.178, 22.474], [5.854, 1.065, 20.616], [1.992, -0.218, 24.428], [3.765, 4.602, 20.126], [7.24, 7.796, 22.657], [5.065, 6.234, 19.944], [5.596, 8.738, 20.853], [3.532, 2.137, 15.117], [8.81, 0.264, 17.363], [3.661, 1.008, 20.556], [1.813, 5.572, 17.057], [3.8, 0.233, 14.689], [3.731, 5.072, 22.465], [0.436, 10.028, 20.322], [8.997, 3.66, 22.949], [8.99, 5.035, 24.416], [0.69, 7.262, 17.247], [1.981, 8.838, 20.793], [8.998, -0.217, 24.426], [5.494, -0.217, 24.429], [5.491, 8.913, 22.956], [3.878, 7.952, 19.916], [3.74, -0.179, 22.472], [6.846, 6.787, 15.782], [0.246, 2.545, 22.667], [3.737, 6.323, 24.05], [1.994, 3.663, 22.953], [0.651, 5.532, 20.321], [0.245, -0.177, 22.468], [0.239, 7.797, 22.66], [5.497, 2.225, 24.476], [1.986, 7.476, 24.48], [5.614, 3.858, 20.892], [3.485, 4.825, 17.992], [7.392, 6.066, 18.606], [3.745, 1.076, 24.056], [8.819, 9.124, 16.12], [2.438, 6.394, 19.973], [3.261, 7.385, 12.874], [1.996, 2.225, 24.483], [5.491, 7.473, 24.478], [6.888, 9.666, 18.252], [5.409, 9.663, 15.442], [7.238, 6.326, 24.045], [8.269, 1.087, 19.417], [7.236, 5.071, 22.461], [4.974, 9.866, 17.448], [8.991, 8.913, 22.952], [0.245, 1.074, 24.056], [2.261, 9.695, 14.444], [1.928, 4.011, 20.88], [7.611, 5.777, 20.51], [7.247, 2.546, 22.662], [8.987, 7.475, 24.477], [3.95, 10.039, 19.296], [8.57, 3.934, 20.725], [1.989, 8.913, 22.953], [3.739, 7.796, 22.666], [9.362, 6.527, 20.516], [10.355, 9.92, 18.459], [1.99, 5.033, 24.427], [8.995, 2.226, 24.483], [8.967, 9.29, 20.855], [0.239, 6.327, 24.05], [10.349, 0.976, 16.314], [1.676, 5.373, 13.076], [7.038, 4.743, 14.231], [9.055, 4.792, 15.619], [3.756, 2.634, 19.462], [9.034, 6.507, 17.057], [7.314, 8.522, 14.437], [2.301, 6.61, 15.298], [1.521, 3.855, 16.204], [3.623, 3.33, 13.094], [0.396, 4.992, 18.49], [5.842, 3.853, 16.128], [1.034, 9.318, 16.23], [3.138, 0.054, 16.761], [7.742, 1.831, 16.5], [5.524, 5.902, 17.447], [3.002, 2.385, 17.218], [6.694, 3.387, 18.429], [10.168, 2.905, 14.915], [1.682, 1.039, 20.374]]}, "notes_on_the_results": {"known_limit": "Where our DFT code holds a lanthanide's 4f shell in the core, it uses pslibrary's PAW files with an added f projector. That projector was set by agreement with VASP, so a repeat in VASP isn't wholly independent. "}, "run_times": ["melt and quench of 2 cells with the learned potential PET-MAD, 64 runs (164 atoms): 2,258 to 6,462 s each on 4 vCPUs (AMD EPYC, Intel Xeon).", "r²SCAN relaxation in our DFT code, 128 runs (164 atoms): 135 to 974 s each on 16 vCPUs (AMD EPYC, Intel Xeon).", "HSE06 single point in our DFT code, 4 runs (164 atoms): 419 to 680 s each on 16 vCPUs (AMD EPYC, Intel Xeon)."]}